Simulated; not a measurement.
{"step": "AlH(N(CH3)3)* → Al(N(CH3)3)* + H*", "face": "D0₂₃-ZrAl₃(110)", "about": "Part of a network of reactions for the thermal atomic layer deposition of ZrAl3 on itself. The slab was cut from the crystal at rev-vdW-DF2's lattice (a = 4.007, c = 17.296 Å), and is 8.6 Å thick, with its lowest 57% of atoms held and Al outermost. In rev-vdW-DF2 it had the lowest surface energy of 26 endings of 5 low-index faces that aren't polar, each in its smallest cell, at chemical potentials midway between those of the film's equilibria with its two neighbouring solids. In rev-vdW-DF2's tests of this slab with Cl, CO and an adatom, a finer k-mesh than the energies' moved an energy of adsorption by up to 0.03 eV (1.9%), a wider cell (where the site was the same) by 0.01 eV (0.7%), and more held layers by 0.05 eV (3.6%), where the percentages are of those energies' mean size. The film is taken to be this form of the crystal, though it may grow in another, or be amorphous.", "method": "Plane-wave PAW DFT in our DFT code. rev-vdW-DF2 made the structures and vibrations, from starts that learned potentials proposed, and r²SCAN+rVV10, optB88-vdW and RPBE are single points on those structures. optB88-vdW is close kin to rev-vdW-DF2, so their agreement shows little, and RPBE has no dispersion, so it binds large fragments too weakly. A star marks what is adsorbed. Each fragment is alone in its cell on a clean face, where a film that grows is crowded and rough. Energies are electronic, with no zero-point energy unless they say so. The slab is Al66Zr18, with its lowest 48 atoms held, in a cell of 1.47 nm² by 27.5 Å, with a dipole correction. Its k-mesh is 2×2 shifted for structures and 3×3 shifted for energies, which are extrapolated from a Gaussian smearing of 0.2 eV. Each energy had a search for lower electronic states. rev-vdW-DF2's also tested for a magnet, and the other methods have spin only where it found one. Wavenumbers are with the slab held still, so by the reduced mass the stretch of a bond to one of its atoms is too low, by up to about half where that atom is much the lighter. Reactants and products are each at their lowest found, and apart, from runs that aren't among those timed here. Atoms count as bonded within 1.22 times the sum of their covalent radii plus 0.1 Å, and hollows of different stacking aren't told apart.", "search": "The learned potential PET-MAD began 18 scans and 40 guesses with the bonds half made, and refined the lowest, which it also tried at 24 other places. Another learned potential climbed from 32 copies of the lowest tops. DFT tried 4 of the lowest paths, and a lower one may exist. Moves between sites and conformers are taken to be faster than the step. One calculator jumped between all these structures, which is the likely cause of any warning on its trajectory's energy.", "known_errors": ["Against 15 barriers of small molecules on Ru, Rh, Ir and NiAl, derived from measurements (three are those of functionals that match molecular beams, one of them RPBE), the mean absolute error was 0.41 eV (46% of the mean size) in rev-vdW-DF2, 0.50 (55%) in r²SCAN+rVV10, 0.35 (39%) in optB88-vdW and 0.16 (18%) in RPBE. On average rev-vdW-DF2 put the 7 from the gas 0.56 eV (77%) too low, the 5 splittings on the surface 0.29 eV (31%) too low and the 3 recombinations 0.28 eV (22%) too high. In rev-vdW-DF2, 29 differences between them of over 0.2 eV (0.87 on average) were 58% off, and 86% had the right sign. So rev-vdW-DF2 missed our pass mark (0.2 eV and 25%, with differences under 50% off and 85% right in sign). RPBE met it. Trends between faces are barely tested. No measured case had a halogen, a precursor or a large ligand, or was on Mo or a silicide.", "In all 26 whole reactions that were checked against tabulated enthalpies (of metal halides, carbonyls and RuO₄), all four methods put the way from the gaseous precursor to the film too far uphill, by a mean 1.6 to 1.9 eV a molecule (47% to 57% of the mean size). Their spread doesn't show this error, and how it's shared among the steps is unknown.", "A random 162 steps were searched again on PET-MAD alone, about three times as hard and from another seed. In rev-vdW-DF2 its top was over 0.1 eV lower (about 14% of a typical barrier) in 24, and that much higher in 11. Only 10 of the lower ones were converged saddles that lead to the products, and those were at most 0.5 eV lower.", "As a test of the program alone, VASP made r²SCAN+rVV10 single points on the same structures for 1099 steps of smaller fragments without spin. Its barriers differed from our DFT code's by a mean 0.004 eV (0.6% of their mean size), and by at most 0.03."], "outcome": "The top is a saddle that was converged on DFT's forces, with a negative curvature along its mode. DFT relaxations from its two sides gave the structures before and after it. Those could stop at 0.05 eV/Å, so either may be a shelf and no true minimum.", "top_above_the_reactants_eV": {"rev-vdW-DF2": 0.37, "r²SCAN+rVV10": 0.41, "optB88-vdW": 0.36, "RPBE": 0.34, "range": "0.07 eV, 19% of their mean size (0.05 eV without RPBE)"}, "reaction_energy_eV": {"rev-vdW-DF2": 0.05, "r²SCAN+rVV10": -0.02, "optB88-vdW": 0.08, "RPBE": -0.07, "range": "0.15 eV, of values near zero (0.10 eV without RPBE)", "signs": "differ, but only by RPBE's"}, "rates": {"about": "By transition-state theory, at kT/h over the highest in free energy of the top and the two sides, with no tunnelling, diffusion or count of equivalent paths. Where two fragments meet, a constant is per site, and is to be multiplied by both coverages. The adsorbate's atoms vibrate harmonically on a rigid slab, with imaginary modes and those under 50 cm⁻¹ raised to that, which understates the entropy of what is loosely bound.", "°C": [200, 300, 400], "forward": {"rev-vdW-DF2_zero_point_change_to_the_top_eV": -0.03, "rev-vdW-DF2_prefactor_over_the_top_at_300_°C_per_s": "5.7e+12", "log10_rate_constant_per_s": {"rev-vdW-DF2": [9.1, 9.8, 10.3], "r²SCAN+rVV10": [8.6, 9.4, 9.9], "optB88-vdW": [9.2, 9.9, 10.4], "RPBE": [9.5, 10.1, 10.5], "range": [0.9, 0.7, 0.6], "range_without_RPBE": [0.6, 0.5, 0.5]}}, "backward": {"rev-vdW-DF2_zero_point_change_to_the_top_eV": -0.01, "rev-vdW-DF2_prefactor_over_the_top_at_300_°C_per_s": "3.4e+12", "log10_rate_constant_per_s": {"rev-vdW-DF2": [9.2, 9.8, 10.2], "r²SCAN+rVV10": [7.9, 8.7, 9.3], "optB88-vdW": [9.6, 10.2, 10.5], "RPBE": [8.2, 9.0, 9.5], "range": [1.7, 1.5, 1.2], "range_without_RPBE": [1.7, 1.5, 1.2]}}}, "in_rev-vdW-DF2": {"apart": {"AlH(N(CH3)3)*": "Al to 3 Al and 1 Zr; H to 1 Al", "Al(N(CH3)3)*": "Al to 5 Al", "H*": "H to 2 Al"}, "along_the_path": {"before": {"eV_against_the_top_on_the_structures_mesh": -0.31, "parting_Al1–H15_Å": 1.77, "bonded": "Al to 3 Al and 1 Zr; H to 1 Al"}, "top": {"eV_against_the_top_on_the_structures_mesh": 0.0, "parting_Al1–H15_Å": 2.85, "bonded": "Al to 3 Al and 1 Zr; H to 1 Al"}, "after": {"eV_against_the_top_on_the_structures_mesh": -0.01, "parting_Al1–H15_Å": 3.37, "bonded": "Al to 3 Al and 1 Zr; H to 1 Al"}}, "at_the_top": {"bonds_to_the_slab_Å": {"Al1–Al(s)": [2.62, 2.82, 2.94], "Al1–Zr(s)": [2.67], "H15–Al(s)": [1.65]}, "own_bonds_Å": {"Al1–N6": 2.05, "C2–N6": 1.49, "N6–C7": 1.49, "N6–C11": 1.49}, "bader_charge_e": -0.56, "bader_charges_e": {"Al1": 0.23, "C2": 0.27, "N6": -1.16, "C7": 0.27, "C11": 0.27}, "work_function_eV": {"clean": 4.21, "with_it": 3.06}, "d_band_centre_of_the_bonded_atoms_when_clean_eV": 1.24, "largest_move_of_a_slab_atom_Å": 0.24, "wavenumbers_cm-1": "50i 44 55 61 127 132 208 234 246 292 300 361 365 408 409 460 510 790 969 974 1036 1080 1082 1215 1221 1226 1387 1389 1420 1426 1427 1433 1447 1451 1461 1609 2922 2924 2928 3002 3006 3013 3032 3032 3042", "structure_Å": "Al1 0.00 0.00 1.08; C2 -0.41 1.60 3.48; H3 -0.60 1.68 4.57; H4 -1.21 2.12 2.93; H5 0.55 2.07 3.24; N6 -0.39 0.17 3.09; C7 -1.71 -0.45 3.37; H8 -2.49 0.08 2.80; H9 -1.69 -1.51 3.06; H10 -1.93 -0.38 4.45; C11 0.67 -0.54 3.86; H12 0.69 -1.59 3.56; H13 1.64 -0.09 3.64; H14 0.45 -0.46 4.94; H15 -0.12 -2.75 1.82; Zr(s) -0.40 -0.37 -1.53; Al(s) 2.28 -0.89 0.12; Al(s) 0.17 -2.80 0.21; Al(s) -0.99 2.27 -0.28"}}, "run_times": ["a search for a fragment's poses with the learned potential PET-MAD (99 atoms): 505 s on 16 vCPUs (Intel Xeon).", "a search for a step's saddles with the learned potential PET-MAD (99 atoms): 1,725 s on 16 vCPUs (Intel Xeon).", "rev-vdW-DF2 search for a saddle and its ends in our DFT code, with the learned potential PET-MAD choosing the steps, 2 runs (99 atoms): 308 to 850 s each on 16 vCPUs (AMD EPYC, Intel Xeon).", "rev-vdW-DF2 relaxation of a slab in our DFT code (84 atoms): 34 s on 16 vCPUs (Intel Xeon).", "rev-vdW-DF2 single point on a slab in our DFT code, with a search for lower electronic states, 3 runs (84 to 99 atoms): 20 to 581 s each on 16 vCPUs (AMD EPYC, Intel Xeon).", "r²SCAN+rVV10 single point on a slab in our DFT code, with a search for lower electronic states, 2 runs (84 to 99 atoms): 112 to 126 s each on 16 vCPUs (AMD EPYC).", "optB88-vdW single point on a slab in our DFT code, with a search for lower electronic states, 2 runs (84 to 99 atoms): 45 to 71 s each on 16 vCPUs (AMD EPYC).", "RPBE single point on a slab in our DFT code, with a search for lower electronic states, 2 runs (84 to 99 atoms): 30 to 36 s each on 16 vCPUs (AMD EPYC).", "searches for saddles and their ends with a learned potential, and not DFT (99 atoms): 28 s on one shared H100.", "rev-vdW-DF2 force constants of an adsorbate by finite differences in our DFT code, 3 runs (99 atoms): 426 to 508 s each on 16 vCPUs (AMD EPYC, Intel Xeon)."]}